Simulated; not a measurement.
{"formula": "PdPt2Zn8", "space_group": "Immm", "property": "optical response and colour of a metal", "method": {"name": "r²SCAN", "program": "dft", "known_error": "In our tests on 21 metals, its reflectance near 633 nm missed the measured one by 4 percentage points in the median, but by 19 to 28 in copper, TiN and AuAl₂, and in an earlier test by 38 in VN."}, "notes": ["The spectrum is that of independent particles, without local fields or spin–orbit coupling. The free electrons' damping isn't calculated, but taken as 0.1 eV. The transitions between bands are smeared by 0.1 eV, and their lifetimes, which would smooth peaks and dips, are left out.", "A reflectance is a flat surface's at normal incidence, and the colour is that of its mirror reflection in daylight. They and ε are means over polarisations. The film is free-standing and has that mean ε, and the sunlight is AM1.5G. The sphere is far smaller than the wavelength, and a value for a range is a mean over photon energy.", "The lowest plasmon is taken as the first energy at which ε₁ rises through zero with an ε₂ under 2, or under 5 if that zero is sharp. The strongest peak of energy loss can lie far higher. Over 8 eV ε₁ often grazes zero, so the plasmon can be many eV wide, and another zero could have counted. Its energy hasn't been tested against measurement."], "values": {"unscreened_plasma_energy_of_free_electrons_eV": 6.18, "least_unscreened_plasma_energy_over_polarisations_eV": 5.02, "polarisation_of_plasmon_and_onset": "along a", "lowest_plasmon_eV": 13.61, "interband_onset_eV": null, "reflectance_percent": {"450 nm": 50, "550 nm": 68, "633 nm": 75, "650 nm": 75}, "permittivity_at_633_nm": {"ε1": -16, "ε2": 15}, "interband_ε2": {"0.5 eV": 77, "0.75 eV": 44, "1 eV": 33, "1.25 eV": 24, "1.5 eV": 28, "2 eV": 14, "3 eV": 9.1, "5 eV": 6.6}, "plasmonic_quality_−ε1/ε2_at_633_nm": 1.0, "colour_CIELAB": {"L*": 86, "a*": 0, "b*": 16, "C*": 16}, "sunlight_absorbed_by_an_opaque_piece_percent": 29, "daylight_through_a_10_nm_film_percent": 32, "width_of_hyperbolic_range_eV": 0.0, "absorption_of_a_small_sphere_in_water_um2_per_um3": {"400 to 700 nm": 23, "700 to 1350 nm": 3.2}, "mean_interband_ε2_from_800_to_2500_nm": 37}, "structure": {"cell": {"a": 4.11, "b": 6.862, "c": 11.356}, "sites": [["Pd", "2a", 0, 0, 0], ["Pt", "4i", 0, 0, 0.2966], ["Zn", "4h", 0, 0.1936, 0.5], ["Zn", "4j", 0.5, 0, 0.1475], ["Zn", "8l", 0, 0.2901, 0.1472]], "relaxed_in": "r²SCAN", "starting_structure": "a calculated one from the Alexandria database"}, "ground_state": {"method": "r²SCAN", "program": "dft", "energy_above_hull_meV_per_atom": 27, "magnetic_order": "none"}, "notes_on_the_results": {"notes": ["The free electrons' plasma energy is 6.18 eV (7.1 along a, 6.3 along b and 5.0 along c). The plasmon is given for light polarised along a, where the crystal conducts best. That polarisation's ε₁ first rises through zero at 3.01 eV, but with an ε₂ of 8.4 that is too damped to count as a plasmon. The lowest zero that is sharp, or has little loss, is the plasmon at 13.61 eV.", "Up to 8 eV, the mean ε₂ of the transitions between bands has a local peak of 10 at 3.6 eV. For light polarised along a, the ε₂ of the transitions between bands is already over 1 at 0.3 eV, the lowest energy that is looked at, so no onset is given. A clear window, in which it stays under 1 just above the plasmon, is looked for only where the plasmon lies under 5 eV.", "At 633 nm, by axis, ε is −16 + 9.0i along a, −17 + 14i along b and −14 + 24i along c. Depending on the polarisation, it reflects 80% along a, 76% along b and 69% along c, a contrast of 11 points.", "The absorption of a small sphere of it in water has no strong, clear peak between 0.5 and 5 eV, but rises to 80 μm² per μm³ by 5 eV. The sphere's plasmon needs ε₁ near −3.5 and a small ε₂.", "From 1.06 eV to 1.55 eV, ε₁ is negative for one polarisation and positive for another, and that is the widest of several such stretches. But to count as hyperbolic it has to be larger in size than ε₂ in both, and no such range is 0.05 eV wide. Within that stretch it comes nearest at 1.40 eV, where ε is −31 + 18i along a, −20 + 26i along b and 8.6 + 33i along c."]}, "run_times": {"this_property": ["r²SCAN single point with independent-particle optics (11 atoms, 432 k-points, 143 bands, k·p interpolation between the k-points): 2.9 min on 4 vCPUs (AMD EPYC)."]}}